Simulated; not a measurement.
{"formula": "BaF2", "space_group": "Fm-3m", "property": "the optical frequencies, with the atoms that move in each", "method": {"name": "lattice dynamics at Γ, starting from the crystal as relaxed in r²SCAN0", "program": "our DFT code", "run_in": "r²SCAN0", "as_run": ["Our DFT code calculated the vibrations at Γ by perturbation theory in r²SCAN0, for the relaxed crystal."], "in_general": "The harmonic frequencies at the zone centre of the primitive cell are calculated in the ground state's own method and magnetic order, for a metal or an insulator. They leave out the longitudinal shift, anharmonicity and the rest of the zone, so they can't show that a crystal is stable. Against 15 or more crystals' measurements, r²SCAN's and HSE06's highest frequency was typically 2 or 3% off, more if soft. Our DFT code gives the force constants, or VASP the forces on displaced atoms, from which our own scripts take them. The scripts impose the crystal's symmetry and the acoustic sum rule, and find the modes."}, "notes": ["Our DFT code calculated the vibrations at Γ by perturbation theory in r²SCAN0, for the relaxed crystal."], "structure": {"cell": {"a": 6.175}, "sites": [["Ba", "4a", 0, 0, 0], ["F", "8c", 0.25, 0.25, 0.25]], "relaxed_in": "r²SCAN0", "starting_structure": "a measured one from the Crystallography Open Database"}, "values": {"lowest_optical_vibration_at_Γ_in_cm⁻¹": 189, "highest_vibration_at_Γ_without_the_longitudinal_shift_in_cm⁻¹": 246}, "notes_on_the_results": {"notes": ["Optical vibrations at Γ in cm⁻¹, each with the element that has the largest share of its kinetic energy: 189 (×3, 78% F), 246 (×3, 100% F). In a polar crystal these are the transverse frequencies.", "Each element's frequency in cm⁻¹, if one of its atoms moved in every primitive cell, all in step, with the other atoms held, as a root mean square over sites and directions: Ba 88 and F 210. The root mean square of all the frequencies at Γ, with the three acoustic ones as zero, is 179 cm⁻¹."]}, "run_times": {"this_calculation": ["Our DFT code, r²SCAN0 DFPT Γ-point phonons with their ground state (3 atoms, 6×6×6 k-mesh): 37 s on 16 vCPUs (Intel Xeon)."]}}